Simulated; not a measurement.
{"formula": "SrTa2O6", "space_group": "P4/mmm", "property": "Bader charges", "method": {"name": "r²SCAN, with Bader's analysis of the density", "program": "our DFT code", "known_error": "In our tests on over 100 crystals, our DFT code's and VASP's mean charges of an element differed by 0.01 e in the median, and by about 0.3 e at most, in perchlorates, where our DFT code's match a calculation with all the electrons."}, "notes": ["Sites are numbered by element in the order of the structure's list, and are given only where an element's atoms differ by 0.05 e or more.", "A Bader charge is not an oxidation state: in a salt it's usually smaller, and in an alloy it also counts how the atoms share the space.", "Our own script averages the atoms' charges, and gives any maximum of the density on a bond between two like atoms of a non-metal or metalloid to those atoms.", "The values leave out spin–orbit coupling.", "The remaining notes are on the crystal's structure and ground state.", "The gap in r²SCAN is typically 20 to 30% too narrow, by our tests."], "values": {"mean_charges_e": {"Sr": 1.64, "Ta": 3.07, "O": -1.3}, "charges_of_unlike_sites_e": {"O1": -1.38, "O2": -1.21, "O3": -1.3}, "mean_basin_volumes_Å3": {"Sr": 15.1, "Ta": 9.1, "O": 14.5}}, "structure": {"cell": {"a": 3.932, "c": 7.969}, "sites": [["Sr", "1a", 0, 0, 0], ["Ta", "2h", 0.5, 0.5, 0.2605], ["O", "1c", 0.5, 0.5, 0], ["O", "1d", 0.5, 0.5, 0.5], ["O", "4i", 0, 0.5, 0.2334]], "relaxed_in": "r²SCAN", "starting_structure": "a calculated one from the Open Quantum Materials Database"}, "ground_state": {"method": "r²SCAN", "program": "our DFT code", "energy_above_hull_meV_per_atom": 27, "magnetic_order": "none"}, "notes_on_the_results": {"notes": ["The basins leave out 3% of the cell, where the density is under 0.001 electrons per bohr³.", "The remaining notes are on the crystal's structure and ground state.", "The crystal lies 27 meV per atom above another structure of this formula, a measured one (COD 1534928) in space group Pnma."]}, "run_times": {"this_property": ["Our DFT code, r²SCAN single point with Bader charges (9 atoms, 294 k-points): 11 s on 4 vCPUs (AMD EPYC)."]}}